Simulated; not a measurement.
{"formula": "Sc3Rh4Ga2", "space_group": "P-3m1", "property": "optical response and colour of a metal", "method": {"name": "r²SCAN", "program": "dft", "known_error": "In our tests on 21 metals, its reflectance near 633 nm missed the measured one by 4 percentage points in the median, but by 19 to 28 in copper, TiN and AuAl₂, and in an earlier test by 38 in VN."}, "notes": ["The spectrum is that of independent particles, without local fields or spin–orbit coupling. The free electrons' damping isn't calculated, but taken as 0.1 eV. The transitions between bands are smeared by 0.1 eV, and their lifetimes, which would smooth peaks and dips, are left out.", "A reflectance is a flat surface's at normal incidence, and the colour is that of its mirror reflection in daylight. They and ε are means over polarisations. The film is free-standing and has that mean ε, and the sunlight is AM1.5G. The sphere is far smaller than the wavelength, and a value for a range is a mean over photon energy. The dip is the lowest clear local minimum from 390 to 750 nm, and its place is only rough.", "The lowest plasmon is taken as the first energy at which ε₁ rises through zero with an ε₂ under 2, or under 5 if that zero is sharp. The strongest peak of energy loss can lie far higher. Over 8 eV ε₁ often grazes zero, so the plasmon can be many eV wide, and another zero could have counted. Its energy hasn't been tested against measurement."], "values": {"unscreened_plasma_energy_of_free_electrons_eV": 3.04, "least_unscreened_plasma_energy_over_polarisations_eV": 2.48, "polarisation_of_plasmon_and_onset": "across c", "lowest_plasmon_eV": 13.93, "interband_onset_eV": null, "reflectance_percent": {"450 nm": 43, "550 nm": 48, "633 nm": 55, "650 nm": 55}, "permittivity_at_633_nm": {"ε1": 0.48, "ε2": 23}, "dip_in_reflectance": {"wavelength_nm": 450, "reflectance_percent": 43}, "interband_ε2": {"0.5 eV": 24, "0.75 eV": 24, "1 eV": 38, "1.25 eV": 33, "1.5 eV": 24, "2 eV": 22, "3 eV": 16, "5 eV": 11}, "colour_CIELAB": {"L*": 75, "a*": 4, "b*": 6, "C*": 7}, "sunlight_absorbed_by_an_opaque_piece_percent": 47, "daylight_through_a_10_nm_film_percent": 26, "width_of_hyperbolic_range_eV": 0.0, "absorption_of_a_small_sphere_in_water_um2_per_um3": {"400 to 700 nm": 13, "700 to 1350 nm": 4.6}, "mean_interband_ε2_from_800_to_2500_nm": 29}, "structure": {"cell": {"a": 4.4, "c": 8.373}, "sites": [["Sc", "1a", 0, 0, 0], ["Sc", "2d", "1/3", "2/3", 0.4153], ["Rh", "2c", 0, 0, 0.3217], ["Rh", "2d", "1/3", "2/3", 0.1045], ["Ga", "2d", "1/3", "2/3", 0.7856]], "relaxed_in": "r²SCAN", "starting_structure": "a calculated one from the Alexandria database"}, "ground_state": {"method": "r²SCAN", "program": "dft", "energy_above_hull_meV_per_atom": 86, "magnetic_order": "none"}, "notes_on_the_results": {"notes": ["The free electrons' plasma energy is 3.04 eV (3.3 across c and 2.5 along c). The plasmon is given for light polarised across c, where the crystal conducts best. That polarisation's ε₁ first rises through zero at 0.61 eV, but with an ε₂ of 24 that is too damped to count as a plasmon. The lowest zero that is sharp, or has little loss, is the plasmon at 13.93 eV.", "Up to 8 eV, the mean ε₂ of the transitions between bands has a local peak of 39 at 1.1 eV. For light polarised across c, the ε₂ of the transitions between bands is already over 1 at 0.3 eV, the lowest energy that is looked at, so no onset is given. A clear window, in which it stays under 1 just above the plasmon, is looked for only where the plasmon lies under 5 eV.", "At 633 nm, by axis, ε is −0.59 + 26i across c and 2.6 + 17i along c. Depending on the polarisation, it reflects 58% across c and 49% along c, a contrast of 9 points.", "The absorption of a small sphere of it in water has no strong, clear peak between 0.5 and 5 eV, but rises to 47 μm² per μm³ by 5 eV. The sphere's plasmon needs ε₁ near −3.5 and a small ε₂.", "From 3.90 eV to 4.61 eV, ε₁ is negative for one polarisation and positive for another, and that is the widest of several such stretches. But to count as hyperbolic it has to be larger in size than ε₂ in both, and no such range is 0.05 eV wide. Within that stretch it comes nearest at 4.40 eV, where ε is −1.0 + 11i across c and 1.2 + 12i along c."]}, "run_times": {"this_property": ["r²SCAN single point with independent-particle optics (9 atoms, 576 k-points, 142 bands, k·p interpolation between the k-points): 1.8 min on 4 vCPUs (AMD EPYC)."]}}